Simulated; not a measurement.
{"formula": "Ba2MnCrO6", "space_group": "C2/m", "property": "magnetic ordering temperature, exchange couplings and magnons", "method": {"name": "r²SCAN linear response, with a classical Monte Carlo", "program": "The DFT code and UppASD 6.0.2"}, "notes": ["These values belong to the calculated collinear order, which may well not be the real one, and another order would have others.", "The spins are turned slightly, with all the electrons free to relax, and the energy is mapped on E = −Σ J e·e over pairs of unit vectors, so a positive J favours parallel spins.", "The response leaves out the U with which the crystal was relaxed.", "The model leaves out anisotropy, which can hold a collinear order against a small gain.", "The Curie–Weiss temperature is much rougher than an ordering temperature, and can have the wrong sign where couplings compete.", "A coupling's neighbours are the number of such pairs that an atom of its first site has, on average.", "The remaining notes are on the crystal's structure and ground state.", "In our tests on oxides, the gap in r²SCAN with a U missed measured ones by 0.5 eV on average, and was about as often too wide as too narrow.", "r²SCAN+U can choose the wrong magnetic order, or give one to a crystal that really has none.", "With a U, an order of the d orbitals can distort a crystal far more than it really does."], "caution": "Some of these results are doubtful; see the notes after them.", "structure": {"cell": {"a": 9.979, "b": 5.701, "c": 4.827, "beta": 91.67}, "sites": [["Ba", "4i", 0.3322, 0, 0.245], ["Mn", "2a", 0, 0, 0], ["Cr", "2c", 0, 0, 0.5], ["O", "4i", 0.1502, 0, 0.7704], ["O", "8j", 0.0731, 0.224, 0.2583]], "relaxed_in": "r²SCAN+U (U = 1.7 eV on Mn and 1 eV on Cr)", "starting_structure": "a calculated one from the Alexandria database"}, "values": {"curie_temperature_K": null, "mean_field_temperature_K": null, "curie_weiss_temperature_K": -201, "model_keeps_the_order": false, "magnon_bandwidth_meV": null, "mean_spins_with_what_they_induce_μB": {"Mn": 2.75, "Cr": 1.75}, "chief_couplings": [{"pair": "Mn–Cr", "distance_Å": 2.41, "neighbours": 2, "spins": "opposed", "J_meV": -39.6}, {"pair": "Mn–Cr", "distance_Å": 6.18, "neighbours": 4, "spins": "opposed", "J_meV": 0.09}, {"pair": "Mn–Cr", "distance_Å": 6.18, "neighbours": 4, "spins": "opposed", "J_meV": -0.05}, {"pair": "Mn–Mn", "distance_Å": 4.83, "neighbours": 2, "spins": "parallel", "J_meV": 12.0}, {"pair": "Cr–Cr", "distance_Å": 4.83, "neighbours": 2, "spins": "parallel", "J_meV": 6.3}]}, "ground_state": {"method": "r²SCAN+U", "program": "dft", "energy_above_hull_meV_per_atom": 53, "magnetic_order": "ferrimagnetic", "kind_of_order_is_decided_in_this_method": false}, "notes_on_the_results": {"notes": ["In this calculation it is an insulator, with a gap of 0.40 eV. That is judged on a k-mesh, between whose points so narrow a gap may close.", "All of one atom's couplings add up to: Mn +101, Cr +91.9 meV. In such a sum each counts as positive where it favours this order. The model fades them out between 7 and 14 Å, and each sum is of the faded ones, though the chief couplings are given whole. In the model, parallel spins lie 79 meV per spin above this order, with the structure held.", "Cooled in UppASD, the model ends in another collinear order, 1.2 meV per spin below this order. That gain is 2.5% of the cooled state's energy. In that state the Mn–Mn pairs at 5.75 Å that are parallel in this order have a mean cosine of −1.00, and the Mn–Cr pairs at 6.29 Å that are opposed in this order have a mean cosine of +1.00.", "In a classical Monte Carlo (UppASD) the cooled state orders at 69 K, against 384 K in mean field. Since that state isn't the collinear order that was calculated, neither of its temperatures is given as a value. Its couplings of over a twentieth of the strongest join the spins only into chains. The Monte Carlo's figure then rests on what little holds the order together, and on the shape of the sample that was simulated, so it isn't given as a value. Whether and where the real crystal orders would also depend on quantum fluctuations and on the anisotropy, which is left out. In a ferrimagnet the Curie–Weiss temperature describes only the susceptibility far above the transition, and says little about the transition itself.", "The response is on a k-mesh of 135 points, with a smearing of 0.05 eV.", "With the same couplings, quantum spins that all had one S would have mean-field and Curie–Weiss temperatures (S + 1)/S times as large as these classical ones. But the model's moments differ in size, and if the real spins do too, no such factor holds.", "For Cr, Mn, Fe and Ni, r²SCAN's couplings are usually too strong (judging by Alaei et al., arXiv:2504.15764). Classical spins order too low, which partly hides that in the temperature.", "The remaining notes are on the crystal's structure and ground state.", "The crystal's relaxation began in space group P-3m1 with 10 atoms in the primitive cell, and didn't keep that symmetry.", "The magnetic order is undecided, since the states that were compared may fill their orbitals differently.", "Against the structure on which the magnetic orders were first compared, the lowest one's relaxation strains the crystal by up to 1.8% and shifts atoms by up to 0.09 Å."]}, "run_times": {"this_property": ["r²SCAN single point (20 atoms, 60 k-points, spin-polarised, light settings): 15 s on 16 vCPUs (AMD EPYC).", "r²SCAN single point with exchange couplings (20 atoms, 135 k-points, spin-polarised): 2.2 min on 16 vCPUs (Intel Xeon).", "UppASD, classical Heisenberg Monte Carlo temperature scan with the model's ground state (4 spins and 340 couplings per cell, supercells of some thousands of spins): 1.9 min on 2 vCPUs (AMD EPYC).", "Together these used 43 vCPU-minutes."]}}